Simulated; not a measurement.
{"formula": "KUTaS6", "space_group": "P312", "property": "orbital make-up of the electronic states", "method": {"name": "r²SCAN+rVV10, with Löwdin's projections of the states", "program": "our DFT code", "known_error": "In our tests on 61 crystals, our DFT code and VASP agreed within 0.05 eV on a centre and 1 point on a share nine times in ten, but another choice of orbitals often changes a share by 10 to 60% of itself, and typically moves a centre by 0.1 eV, or by 0.3 for an early metal's d and 0.7 for a metal's p."}, "notes": ["Our DFT code projects the states on free atoms' orbitals, made orthogonal by Löwdin's method, and our own script averages over energy, so counts and shares are approximate.", "A shell's centre is the mean energy of the middle 80% of its filled states, over all its element's atoms, and its marks are the means around their 10% and 90% points. Its count includes its share of the bonds, so a formally empty shell has one too.", "Energies are from the valence-band top, and states are counted down to −12 eV, or −17 for K 3p, U 6d, Ta 5d and S 3p. A shell may have gaps between its marks, so its centre is a mean and needn't be a level. Weight in a distant band can pull a mark far out, and the centre too.", "In reality the 5f states of U are much changed by spin–orbit coupling and by correlation, which are left out, so their figures are only a rough guide.", "The shares of the highest filled and the lowest empty state are means over any states that are degenerate with them. Those within 0.3 eV can differ, since a flatter band nearby can outweigh that state.", "The rest of the states lies in shells that aren't named, such as most elements' outer s, or in no orbital, as between the atoms. Most metals' empty p shells aren't projected on, so their neighbours' counts and shares take in part of that weight.", "The d shell of U is wide enough to take in part of the neighbours' states, so its weight in the filled states can be too high.", "These states are calculated without spin–orbit coupling, which would split Ta 5d.", "The remaining notes are on the crystal's structure and ground state.", "The gap in r²SCAN+rVV10 is typically 20 to 30% too narrow, by our tests.", "With spin–orbit coupling a gap in r²SCAN+rVV10 is usually too narrow, so it needn't be nearer the real one than the gap without."], "structure": {"cell": {"a": 6.481, "c": 6.747}, "sites": [["K", "1a", 0, 0, 0], ["U", "1d", "1/3", "2/3", 0.5], ["Ta", "1f", "2/3", "1/3", 0.5], ["S", "6l", 0.3883, 0.012, 0.2847]], "relaxed_in": "r²SCAN+rVV10", "starting_structure": "a calculated one from the Alexandria database"}, "values": {"filled_shells": {"K 3p": {"electrons_per_atom": 6.0, "centre_eV": -12.64, "lower_mark_eV": -12.8, "upper_mark_eV": -12.1}, "U 6d": {"electrons_per_atom": 2.9, "centre_eV": null, "lower_mark_eV": null, "upper_mark_eV": -1.2}, "U 5f": {"electrons_per_atom": 2.8, "centre_eV": -1.09, "lower_mark_eV": -2.7, "upper_mark_eV": -0.5}, "Ta 5d": {"electrons_per_atom": 3.5, "centre_eV": null, "lower_mark_eV": null, "upper_mark_eV": -1.8}, "S 3p": {"electrons_per_atom": 4.4, "centre_eV": -1.93, "lower_mark_eV": -3.6, "upper_mark_eV": -0.5}}, "shares_within_0.3_eV_of_the_valence_band_top_percent": {"S 3p": 90, "U 5f": 5, "U 6d": 1, "Ta 5d": 1, "the rest": 3}, "shares_within_0.3_eV_of_the_conduction_band_bottom_percent": {"U 5f": 82, "Ta 5d": 9, "S 3p": 6, "U 6d": 1, "the rest": 2}, "shares_of_the_highest_filled_state_percent": {"S 3p": 96, "U 5f": 2, "the rest": 2}, "shares_of_the_lowest_empty_state_percent": {"U 5f": 98, "S 3p": 2, "the rest": 1}}, "ground_state": {"method": "r²SCAN+rVV10", "program": "our DFT code", "energy_above_hull_meV_per_atom": 92, "magnetic_order": "none"}, "notes_on_the_results": {"notes": ["Part of U 6d lies far down, among the s bands, which pull its lower mark down to −11.9 eV, and can pull its centre too, which comes out at −4.61 eV, so neither is given as a value.", "Part of Ta 5d lies far down, among the s bands, which pull its lower mark down to −9.6 eV, and can pull its centre too, which comes out at −3.48 eV, so neither is given as a value.", "The highest energy at which K 3p holds most of the states is −12.46 eV, with no empty range between that and the next filled states."]}, "run_times": {"this_property": ["Our DFT code, r²SCAN+rVV10 single point with density of states (9 atoms, 100 k-points, 900-point k-mesh for the density of states): 14 s on 16 vCPUs (AMD EPYC)."]}}